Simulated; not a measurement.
{"material": "amorphous SiO₂/largely crystalline HfO₂ with an oxide layer of 50% Ag and 50% Tl", "family": "dipole layers between amorphous silica and largely crystalline hafnia", "design": {"dopant": "Ag", "codopant": "Tl", "share": 50}, "added_cations_1e14_per_cm2": {"Ag": 3.63, "Tl": 3.63}, "method": "Learned potentials made this structure. NEP89 quenched the two films, and PET-MAD relaxed them, and then, with every mass set to 25 u, melted the middle of the stack at 5000 K, held it at 3200 K for 4.5 ps, cooled it to 1400 K in 9 ps and then to 100 K, and relaxed it. r²SCAN at 500 eV (PAW, Γ point, dipole correction) then relaxed it for up to 12 steps, towards 0.12 eV/Å. Atoms tagged 0 stayed where the potentials put them, and those tagged 2 moved as one body. The undoped stacks' and crystalline oxides' values were calculated beforehand in the DFT code, with the same PAW files. A threshold shift is the vacuum step of a blank, which is the same stack with a layer of HfO₂, less this stack's.", "check_against_measurements": "This method missed its check: for six elements, differences between mean shifts were 0.32 V off, where 0.25 was allowed and predicting no change gives 0.44. That supports a large change's direction, and not its size. The other quantities are unchecked. No measured shift was compared for Ag. No measured shift was compared for Tl.", "limits": "There is no silicon channel, gate metal or fixed charge, and the layer was put at the interface by hand. The potentials have no explicit long-range electrostatics. PET-MAD's energies favour large dipoles more than r²SCAN's do, so it probably exaggerates differences between layers. The slab's free faces can set its gap. The melt's height is fixed by an assumed volume for each oxide, which the added thickness mostly repeats.", "note": "This is one small glass. Its step scatters from glass to glass by 0.6 to 1.2 V, depending on the layer, so only the mean of many is a prediction. A state's shares are as the DFT code divides it among the atoms, and another division would give other shares.", "zero_of_the_shifts": "The blank only adds HfO₂ to HfO₂, which should shift nothing, yet its vacuum step lies 0.26 ± 0.05 V from that of the stack with no layer, for an unknown cause. So the zero of these shifts is unsure by about that much, and those from the blank were mostly more negative than the measured ones.", "threshold_shift_of_all_cells_V": {"mean": -0.949, "standard_error": 0.081, "cells": 123, "mean_from_the_stack_with_no_layer": -0.672}, "r2SCAN": {"vacuum_step_hafnia_less_silica_eV": -0.987, "slab_gap_eV": 2.906, "highest_filled_state_shares": {"Si": 0.04, "O": 0.89, "Hf": 0.0, "Ag": 0.01, "Tl": 0.05}, "lowest_empty_state_shares": {"Si": 0.01, "O": 0.32, "Hf": 0.06, "Ag": 0.3, "Tl": 0.31}, "threshold_shift_V": -0.28, "largest_force_left_eV_per_angstrom": 0.102, "dopants": {"Ag": {"effective_coordination_number": 2.83, "oxygen_bond_angstrom": 2.229, "share_of_its_oxygens_on_Si": 0.45, "share_of_its_oxygens_on_Hf": 0.64}, "Tl": {"effective_coordination_number": 4.26, "oxygen_bond_angstrom": 2.699, "share_of_its_oxygens_on_Si": 0.45, "share_of_its_oxygens_on_Hf": 0.65}}, "Si_O_Si_bridges": 44, "oxygens_on_one_Si": 8, "O_O_bonds": 0}, "structure_from_the_learned_potentials": {"cell_angstrom": [10.5, 10.5, 29.0], "elements": "Si O Si O O O O O O Si O O Si O O O Si O O O Si O O O Si O O O O O Si O Si Si Si Si Si Si O O O O O Si Si O O O Si O O Si O Si Si O O Si O Si O O O O Si O O O O O Si O O O O Hf O O O O Hf O O Hf O Hf Hf O O O O O Hf O Hf O Hf O Hf Hf Hf O Hf O Hf O Hf O Hf O O Hf O O Hf O Hf O O O O O O Hf Hf Hf Hf O O O O Hf O O O O O O O O O Hf O O O O Ag Ag Tl O Ag Tl Tl Ag Tl O", "tags": "110101100111101110000000111110101111000111001001001010011001101110010001122221121222121211112112111212122211222112112211121112211222222211112212111111111111", "positions_angstrom": [[7.359, 4.682, 11.001], [8.606, 2.051, 12.836], [9.562, 9.841, 6.686], [9.891, 9.617, 12.065], [8.583, 8.67, 6.078], [7.415, 5.948, 9.964], [0.219, 3.502, 12.83], [3.155, 3.699, 8.242], [9.185, 4.072, 5.982], [3.483, 5.373, 11.723], [3.353, 0.317, 10.197], [1.762, 10.436, 12.248], [7.111, 7.526, 9.868], [2.905, 9.26, 7.974], [2.986, 8.256, 10.343], [6.287, 3.646, 10.277], [2.513, 9.578, 9.505], [1.441, 1.63, 7.677], [7.373, 2.01, 6.161], [2.531, 6.176, 7.692], [7.741, 3.559, 6.613], [5.068, 5.57, 7.971], [2.299, 7.861, 5.751], [6.284, 1.317, 8.433], [3.305, 0.266, 11.837], [1.307, 3.27, 9.95], [10.335, 1.477, 11.066], [6.978, 5.101, 12.484], [7.288, 10.262, 12.379], [8.574, 0.166, 7.703], [8.391, 9.089, 12.269], [7.752, 3.458, 8.268], [4.33, 8.15, 11.241], [6.962, 2.493, 9.352], [4.651, 2.782, 13.042], [7.337, 1.346, 12.097], [7.122, 0.737, 7.176], [2.515, 6.272, 6.074], [0.587, 4.054, 7.697], [3.596, 1.605, 12.642], [6.053, 2.075, 12.683], [3.467, 5.548, 10.112], [2.121, 0.061, 5.773], [1.067, 1.28, 6.108], [8.539, 8.981, 15.24], [4.037, 5.784, 5.597], [10.129, 0.573, 5.774], [0.943, 9.866, 9.848], [3.575, 5.255, 8.526], [0.416, 9.106, 7.198], [8.856, 3.889, 10.954], [7.108, 8.424, 6.777], [7.508, 8.397, 16.359], [5.492, 5.781, 6.411], [1.964, 9.177, 6.648], [5.617, 8.011, 10.3], [4.278, 9.478, 12.224], [1.657, 3.068, 8.414], [7.347, 8.009, 8.337], [9.731, 2.779, 11.833], [8.092, 8.168, 10.991], [6.373, 9.893, 6.618], [4.242, 6.82, 12.201], [2.111, 5.416, 12.528], [0.452, 0.019, 11.263], [0.985, 2.749, 5.399], [1.237, 5.369, 5.526], [7.596, 1.517, 10.504], [6.233, 7.219, 6.145], [6.572, 4.59, 6.085], [0.334, 4.105, 6.096], [8.387, 8.355, 13.733], [8.05, 0.061, 15.22], [2.397, 8.161, 21.78], [0.634, 3.228, 23.595], [4.146, 7.048, 22.067], [5.892, 5.641, 21.581], [7.744, 7.134, 19.599], [4.266, 1.708, 19.901], [7.65, 0.421, 23.532], [6.018, 2.865, 19.208], [4.142, 3.232, 23.594], [0.641, 0.419, 23.538], [4.14, 1.797, 22.069], [10.002, 9.355, 19.032], [0.646, 7.045, 22.074], [9.29, 5.439, 19.412], [7.638, 3.231, 23.591], [7.62, 1.775, 19.964], [9.754, 6.558, 17.693], [0.586, 6.362, 20.001], [2.243, 5.798, 15.437], [9.389, 4.38, 23.169], [4.915, 9.788, 16.552], [5.778, 6.035, 19.225], [2.385, 0.384, 21.584], [8.707, 8.266, 18.104], [9.981, 8.7, 15.966], [9.311, 0.719, 19.267], [2.388, 4.38, 23.169], [0.875, 7.052, 16.286], [5.89, 2.912, 21.774], [6.638, 0.162, 16.709], [4.139, 5.672, 23.535], [0.636, 1.794, 22.067], [4.153, 8.48, 23.595], [3.712, 8.348, 17.363], [9.818, 3.766, 18.754], [5.891, 4.382, 23.163], [7.646, 8.48, 23.593], [5.897, 8.164, 21.772], [1.094, 4.711, 14.22], [0.681, 1.513, 19.868], [9.389, 5.64, 21.588], [2.412, 5.701, 19.43], [2.226, 1.462, 17.556], [9.399, 9.633, 23.164], [9.4, 8.162, 21.78], [1.996, 4.06, 18.552], [4.54, 3.232, 14.567], [0.658, 3.381, 15.698], [0.651, 8.477, 23.601], [5.206, 6.991, 17.583], [0.693, 2.869, 17.618], [2.546, 0.781, 19.385], [7.642, 1.796, 22.063], [5.899, 9.63, 23.164], [7.265, 4.555, 19.221], [2.991, 9.493, 18.809], [5.894, 0.388, 21.581], [7.637, 5.673, 23.541], [7.646, 7.048, 22.068], [4.143, 0.421, 23.537], [2.387, 2.908, 21.784], [9.395, 0.387, 21.577], [2.383, 5.636, 21.585], [2.328, 8.515, 15.848], [9.776, 1.377, 17.487], [4.094, 6.887, 20.008], [4.681, 4.41, 19.062], [0.64, 5.669, 23.546], [2.398, 9.63, 23.169], [7.693, 10.124, 18.299], [9.388, 2.915, 21.775], [6.14, 1.953, 17.452], [4.352, 4.091, 12.132], [3.721, 2.268, 16.253], [3.221, 7.574, 14.081], [5.5, 5.494, 14.929], [10.305, 6.089, 14.763], [9.394, 2.008, 15.074], [5.576, 9.574, 19.656], [0.378, 5.493, 10.119], [8.551, 5.665, 13.701], [1.348, 0.225, 15.219], [2.193, 6.947, 17.876]]}, "structure_after_r2SCAN": {"cell_angstrom": [10.5, 10.5, 29.0], "elements": "Si O Si O O O O O O Si O O Si O O O Si O O O Si O O O Si O O O O O Si O Si Si Si Si Si Si O O O O O Si Si O O O Si O O Si O Si Si O O Si O Si O O O O Si O O O O O Si O O O O Hf O O O O Hf O O Hf O Hf Hf O O O O O Hf O Hf O Hf O Hf Hf Hf O Hf O Hf O Hf O Hf O O Hf O O Hf O Hf O O O O O O Hf Hf Hf Hf O O O O Hf O O O O O O O O O Hf O O O O Ag Ag Tl O Ag Tl Tl Ag Tl O", "tags": "110101100111101110000000111110101111000111001001001010011001101110010001122221121222121211112112111212122211222112112211121112211222222211112212111111111111", "positions_angstrom": [[7.41, 4.647, 10.979], [8.681, 2.012, 12.776], [9.562, 9.841, 6.686], [9.981, 9.581, 12.079], [8.583, 8.67, 6.078], [7.44, 5.916, 9.944], [0.271, 3.488, 12.761], [3.155, 3.699, 8.242], [9.185, 4.072, 5.982], [3.542, 5.34, 11.718], [3.42, 0.291, 10.203], [1.831, 10.425, 12.241], [7.173, 7.499, 9.86], [2.905, 9.26, 7.974], [3.078, 8.227, 10.328], [6.317, 3.611, 10.284], [2.576, 9.552, 9.517], [1.441, 1.63, 7.677], [7.373, 2.01, 6.161], [2.531, 6.176, 7.692], [7.741, 3.559, 6.613], [5.068, 5.57, 7.971], [2.299, 7.861, 5.751], [6.284, 1.317, 8.433], [3.376, 0.245, 11.846], [1.305, 3.27, 9.949], [10.399, 1.431, 11.021], [7.041, 5.06, 12.463], [7.377, 10.206, 12.299], [8.574, 0.166, 7.703], [8.483, 9.032, 12.219], [7.752, 3.458, 8.268], [4.404, 8.124, 11.253], [6.991, 2.476, 9.343], [4.757, 2.745, 13.02], [7.426, 1.292, 12.032], [7.122, 0.737, 7.176], [2.515, 6.272, 6.074], [0.587, 4.054, 7.697], [3.672, 1.578, 12.66], [6.124, 2.01, 12.581], [3.499, 5.527, 10.109], [2.121, 0.061, 5.773], [1.067, 1.28, 6.108], [8.637, 8.892, 15.164], [4.037, 5.784, 5.597], [10.129, 0.573, 5.774], [1.008, 9.814, 9.856], [3.575, 5.255, 8.526], [0.416, 9.106, 7.198], [8.902, 3.863, 10.909], [7.108, 8.424, 6.777], [7.614, 8.285, 16.272], [5.492, 5.781, 6.411], [1.964, 9.177, 6.648], [5.713, 8.011, 10.348], [4.334, 9.448, 12.236], [1.657, 3.068, 8.414], [7.347, 8.009, 8.337], [9.796, 2.749, 11.762], [8.226, 8.126, 10.923], [6.373, 9.893, 6.618], [4.32, 6.773, 12.18], [2.161, 5.403, 12.499], [0.524, -0.015, 11.26], [0.985, 2.749, 5.399], [1.237, 5.369, 5.526], [7.689, 1.49, 10.442], [6.233, 7.219, 6.145], [6.572, 4.59, 6.085], [0.334, 4.105, 6.096], [8.455, 8.264, 13.661], [8.143, -0.032, 15.135], [2.545, 8.054, 21.698], [0.782, 3.121, 23.513], [4.294, 6.94, 21.984], [6.04, 5.534, 21.499], [7.877, 7.042, 19.542], [4.42, 1.599, 19.811], [7.798, 0.314, 23.45], [6.163, 2.766, 19.129], [4.29, 3.125, 23.511], [0.789, 0.312, 23.456], [4.288, 1.689, 21.986], [10.103, 9.246, 18.939], [0.794, 6.938, 21.991], [9.434, 5.353, 19.333], [7.786, 3.123, 23.509], [7.756, 1.675, 19.879], [9.875, 6.486, 17.632], [0.741, 6.241, 19.921], [2.324, 5.74, 15.369], [9.536, 4.273, 23.086], [5.03, 9.678, 16.49], [5.919, 5.932, 19.156], [2.532, 0.277, 21.501], [8.789, 8.172, 18.03], [10.087, 8.63, 15.878], [9.443, 0.615, 19.176], [2.536, 4.272, 23.086], [0.984, 6.988, 16.25], [6.038, 2.805, 21.691], [6.734, 0.07, 16.626], [4.287, 5.564, 23.452], [0.784, 1.687, 21.984], [4.3, 8.372, 23.513], [3.834, 8.236, 17.342], [9.962, 3.695, 18.657], [6.039, 4.274, 23.08], [7.794, 8.373, 23.511], [6.045, 8.057, 21.689], [1.143, 4.662, 14.17], [0.81, 1.421, 19.783], [9.537, 5.533, 21.505], [2.571, 5.577, 19.354], [2.341, 1.334, 17.466], [9.547, 9.525, 23.082], [9.548, 8.055, 21.698], [2.159, 3.935, 18.469], [4.752, 3.161, 14.558], [0.795, 3.303, 15.634], [0.799, 8.37, 23.518], [5.334, 6.853, 17.498], [0.833, 2.777, 17.549], [2.685, 0.699, 19.311], [7.789, 1.689, 21.98], [6.047, 9.522, 23.081], [7.406, 4.462, 19.116], [3.13, 9.411, 18.768], [6.042, 0.28, 21.499], [7.785, 5.566, 23.458], [7.794, 6.94, 21.985], [4.291, 0.314, 23.454], [2.535, 2.801, 21.701], [9.543, 0.28, 21.494], [2.53, 5.529, 21.503], [2.441, 8.459, 15.851], [9.904, 1.285, 17.409], [4.228, 6.802, 19.919], [4.815, 4.309, 19.023], [0.788, 5.562, 23.463], [2.546, 9.523, 23.086], [7.79, 10.036, 18.214], [9.536, 2.807, 21.693], [6.258, 1.857, 17.374], [4.398, 4.054, 12.131], [3.819, 2.207, 16.183], [3.396, 7.49, 14.114], [5.641, 5.48, 14.958], [10.36, 6.015, 14.76], [9.509, 1.916, 15.012], [5.696, 9.48, 19.59], [0.43, 5.527, 10.16], [8.605, 5.58, 13.714], [1.434, 0.146, 15.207], [2.327, 6.833, 17.814]]}, "run_times": ["melt and quench of 2 cells with the learned potential PET-MAD, 64 runs (156 atoms): 1,989 to 6,281 s each on 4 vCPUs (AMD EPYC, Intel Xeon).", "r²SCAN relaxation, 124 runs (156 atoms): 122 to 889 s each on 16 vCPUs (AMD EPYC, Intel Xeon).", "HSE06 single point, 4 runs (156 atoms): 450 to 810 s each on 16 vCPUs (AMD EPYC, Intel Xeon)."]}